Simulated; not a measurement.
{"formula": "Cu2HgSiSeS3", "space_group": "Cm", "property": "orbital make-up of the electronic states", "method": {"name": "r²SCAN, with Löwdin's projections of the states", "program": "our DFT code", "known_error": "In our tests on 61 crystals, our DFT code and VASP agreed within 0.05 eV on a centre and 1 point on a share nine times in ten, but another choice of orbitals often changes a share by 10 to 60% of itself, and typically moves a centre by 0.1 eV, or by 0.3 for an early metal's d and 0.7 for a metal's p."}, "notes": ["Our DFT code projects the states on free atoms' orbitals, made orthogonal by Löwdin's method, and our own script averages over energy, so counts and shares are approximate.", "A shell's centre is the mean energy of the middle 80% of its filled states, over all its element's atoms, and its marks are the means around their 10% and 90% points. Its count includes its share of the bonds, so a formally empty shell has one too.", "Energies are from the valence-band top, and states are counted down to −12 eV, or −17 for Hg 5d, Si 3p, Se 4p and S 3p. A shell may have gaps between its marks, so its centre is a mean and needn't be a level. Weight in a distant band can pull a mark far out, and the centre too.", "The shares of the highest filled and the lowest empty state are means over any states that are degenerate with them. Those within 0.3 eV can differ, since a flatter band nearby can outweigh that state.", "These states are calculated without spin–orbit coupling, which would split Hg 5d and Se 4p.", "The remaining notes are on the crystal's structure and ground state.", "r²SCAN puts Cu's and Ag's filled d levels too high, so such a compound's gap is typically 0.6 to 1.1 eV too narrow, and can close."], "caution": "Some of these results are doubtful; see the notes after them.", "values": {"filled_shells": {"Cu 3d": {"electrons_per_atom": 9.8, "centre_eV": -1.7, "lower_mark_eV": -3.7, "upper_mark_eV": -0.6}, "Hg 5d": {"electrons_per_atom": 10.0, "centre_eV": -7.28, "lower_mark_eV": -7.7, "upper_mark_eV": -5.6}, "Si 3p": {"electrons_per_atom": 2.2, "centre_eV": null, "lower_mark_eV": null, "upper_mark_eV": -2.6}, "Se 4p": {"electrons_per_atom": 4.7, "centre_eV": -3.6, "lower_mark_eV": -6.7, "upper_mark_eV": -0.7}, "S 3p": {"electrons_per_atom": 4.8, "centre_eV": -4.2, "lower_mark_eV": -7.1, "upper_mark_eV": -1.0}}, "shares_within_0.3_eV_of_the_valence_band_top_percent": {"Cu 3d": 51, "S 3p": 28, "Se 4p": 15, "Hg 5d": 1, "Si 3p": 1, "the rest": 4}, "shares_within_0.3_eV_of_the_conduction_band_bottom_percent": {"S 3p": 17, "Se 4p": 10, "Cu 3d": 6, "the rest": 66}, "shares_of_the_highest_filled_state_percent": {"Cu 3d": 47, "S 3p": 36, "Se 4p": 10, "Hg 5d": 1, "the rest": 5}, "shares_of_the_lowest_empty_state_percent": {"S 3p": 12, "Se 4p": 9, "Cu 3d": 5, "the rest": 74}}, "structure": {"cell": {"a": 7.843, "b": 7.824, "c": 6.486, "beta": 126.52}, "sites": [["Cu", "4b", 0, 0.2351, 0], ["Hg", "2a", 0.4928, 0, 0.4884], ["Si", "2a", 0.9786, 0, 0.477], ["Se", "2a", 0.3418, 0, 0.7571], ["S", "2a", 0.8974, 0, 0.7409], ["S", "4b", 0.358, 0.2831, 0.2236]], "relaxed_in": "r²SCAN", "starting_structure": "a calculated one from the Open Quantum Materials Database"}, "ground_state": {"method": "r²SCAN", "program": "our DFT code", "energy_above_hull_meV_per_atom": 30, "magnetic_order": "none"}, "notes_on_the_results": {"notes": ["Part of Si 3p lies far down, among the s bands, which pull its lower mark down to −14.1 eV, and can pull its centre too, which comes out at −7.62 eV, so neither is given as a value.", "The rest of the states lies in shells that aren't named, such as most elements' outer s, or in no orbital, as between the atoms. At the conduction-band bottom it is so large that the named shells are a poor description. Most metals' empty p shells aren't projected on, so their neighbours' counts and shares take in part of that weight."]}, "run_times": {"this_property": ["Our DFT code, r²SCAN single point with density of states (8 atoms, 6×6×6 k-mesh, 1,584-point k-mesh for the density of states): 34 s on 16 vCPUs (AMD EPYC)."]}}